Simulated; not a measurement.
{"property": "binding of a point defect to a dislocation", "host": "GaSb", "host_structure": "zinc-blende", "dislocation": "90° Shockley partial", "burgers_vector": "1/6⟨112⟩, 2.50 Å long", "line": "⟨110⟩", "glide_plane": "{111}", "core": "Ga core", "form": "glide set, with the double-period reconstruction", "defect": "In in place of Ga", "series": ["Substitutes for Ga, and its vacancy, at the 90° Shockley partial (Ga core; double period) in GaSb, by defect", "In in place of Ga at the dislocations of GaSb, by dislocation"], "definition": "The defect's energy in the perfect crystal less that at its best place found at the core, each over the same cell without it, so that a positive value means attraction. The defect is defined by the atoms added and removed, and may take any shape. The main value has the Fermi level at the middle of each method's own gap, and on each side the charge that HSE06 makes stable there, among those found. The cores' own bands keep their filling.", "cell": "A periodic cell of 576 atoms, 17.3 Å long along the line, has two straight dislocations of opposite sign, joined by a ribbon of intrinsic stacking fault. Each lies 21 Å from the nearest other, and the cell was strained to cancel its mean stress, except along the line. The two cores are chemically unlike, and can carry opposite charges, which shifts each one's electrostatic potential. One dislocation takes the defect.", "method": "Plane-wave PAW DFT in our DFT code, at 0 K, with no vibrations or spin–orbit coupling. Every run has a cutoff of 330 eV (the middle of its fade, and below the program's default for many elements), with our DFT code's larger frozen core for Sb, and Gaussian smearing of 0.01 eV. r²SCAN relaxed the structures, at its own lattice. The values in HSE06 and a dielectric-dependent r²SCAN hybrid (6.4% exact exchange, which is 1/ε∞ in r²SCAN) are single points on those. Each supercell's energy follows our DFT code's search for lower electronic states, magnetic ones included. The reference is a perfect supercell of 576 atoms with the same length along the line. Forces are under 0.02 eV/Å, at the k-point (¼, ¼, ¼). Charged cells have Kumagai and Oba's correction, with r²SCAN's static permittivity (a mean of 16.8), and the two cells are aligned by the potential at the atoms farthest from the cores. A charge counts only where our own test finds its carriers bound to the defect, and not spread through the cell or along a core. A carrier that only a hybrid's own relaxation would trap is missed.", "search": "At the core the learned potential PET-MAD made 64 relaxations, from unlike sites and from random leaps. At each charge of the main search another learned potential relaxed 44 starts. DFT relaxed 21 structures: the lowest of those and some sites picked for their strain or bonding, and at other charges its own lowest and some with a bond opened. The perfect crystal was searched likewise, with 4 in DFT.", "known_errors": "This kind of calculation missed its small check against measurements. In Si, r²SCAN binds neutral O 44% and neutral B 90% more strongly than measured, and neutral Au 53% more weakly, though measurements average over sites. A weaker check of sites, mostly against images of nitride alloys, passed with 9 of 10: in eight cases in GaN, AlN and diamond (four from one experiment) r²SCAN puts the solute on the observed side of the core, as its size alone would, and in GaN it picks the dislocation that gathers more Al, but not the one that gathers more Mg. Binding energies in other hosts, and the charge levels, are unchecked. In 15 repeats, a cell with 1.8 times the atoms changed r²SCAN's binding by 0.025 eV (3%) on average, and by up to 0.08 eV (20%) for a charged dopant in GaAs. In 5, a longer line changed it by 0.016 eV (1%) on average. In 29 random cases, two searches from different seeds, one twice as wide and neither with exchanges of atoms, gave main values within 0.05 eV in 25. For a vacancy and an interstitial in SiC they differed by 0.6 and 0.7 eV (19 and 66%). In 6 cases the energy at some charge differed by over 0.1 eV, so the other charges and the levels are less sure. On 67 bindings in 14 semiconductors, r²SCAN in VASP differed by 0.024 eV (2%) on average, and at most by 0.18 eV (43%), for Cu in InP. That leaves out five in which VASP ended in another spin state, and those in which it gave no value. In 58 tests of r²SCAN, PBEsol and RPBE on small cells, these settings gave forces within 0.5% of those at 600 eV with the default cores.", "doubts": ["Some of these results are doubtful; see the notes after them."], "charge": {"at_the_core": 0, "in_the_perfect_crystal": 0}, "binding_energy_eV": {"r²SCAN": 0.2, "HSE06": 0.2, "dielectric-dependent r²SCAN hybrid": 0.21}, "agreement": "All find attraction. They span 0.01 eV, or 5% of their mean size.", "by_charge": {"+2": {"r²SCAN at the core": "4 Sb at 2.82–2.85 Å, 0.0 μB, but not stable while the clean core is neutral, so the core itself may hold these carriers", "r²SCAN in the perfect crystal": "leaves holes in a band"}, "0": {"r²SCAN at the core": "4 Sb at 2.82–2.87 Å, 0.0 μB", "r²SCAN in the perfect crystal": "4 Sb at 2.79 Å, 0.0 μB", "binding_eV": {"r²SCAN": 0.2, "HSE06": 0.2}}, "−1": {"r²SCAN at the core": "probably leaves carriers on the other dislocation", "r²SCAN in the perfect crystal": "not calculated"}, "−2": {"r²SCAN at the core": "probably leaves carriers on the other dislocation", "r²SCAN in the perfect crystal": "leaves electrons in a band"}}, "charge_levels": {"about": "Transitions between the charges that count, in eV above the perfect crystal's valence edge, so with no shallow, hydrogen-like ones. HSE06 has only the charges that r²SCAN makes stable, or nearly so, in or near its gap, at the core or in the crystal. The core's are given only within the window in which the clean core stays neutral, as judged by the clean array's bands and by opening a bond to trap two carriers.", "r²SCAN": {"crystal's_gap": 0.42, "in_the_perfect_crystal": "none found", "window": [0.07, 0.37], "at_the_core": "none found", "binding_eV_with_the_Fermi_level_at_the_window's_ends": [0.2, 0.2]}, "HSE06": {"crystal's_gap": 0.78, "in_the_perfect_crystal": "none found", "window": [0.1, 0.68], "at_the_core": "none found", "binding_eV_with_the_Fermi_level_at_the_window's_ends": [0.2, 0.2]}}, "by_place": {"about": "r²SCAN's binding at each unlike place that it relaxed, with the charge 0 there and in the perfect crystal.", "columns": ["x from the core's middle (Å)", "y", "the clean site's volume (% over the crystal's)", "nearest atoms", "binding (eV)"], "rows": [[-0.2, -3.3, 6.4, "4 Sb at 2.82–2.87 Å", 0.2], [0.1, -3.3, 5.2, "4 Sb at 2.80–2.90 Å", 0.17], [-3.9, -3.4, 3.0, "4 Sb at 2.82–2.84 Å", 0.15], [-0.8, 0.3, -4.4, "1 Ga + 3 Sb at 2.63–2.85 Å", 0.03], [10.1, -10.5, 0.1, "4 Sb at 2.79 Å", 0.0, "between the dislocations"], [2.4, 3.8, -5.5, "4 Sb at 2.75–2.78 Å", -0.17]]}, "structures_in_r²SCAN": {"about": "Of the main states. Atoms are given in Å from the guest, with z along the line, and at the core y normal to {111}. The crystal's nearest neighbours are 2.66 Å apart. A Löwdin charge depends on its basis, and suits only a comparison of the two places.", "clean_core": {"period_ang": 8.67, "in_8.67_ang_of_line": {"rings_of_3_4_5_or_7_atoms": {"5": 4, "7": 8}, "atoms_without_their_four_usual_neighbours": {"Ga bonded to 1 Ga and 3 Sb": 4}}, "shortest_and_longest_bonds_ang": {"Ga–Sb": [2.61, 2.79], "Ga–Ga": [2.49, 2.5]}, "least_and_greatest_bond_angle_deg": [91, 135]}, "at_the_core": {"ang_from_the_core's_middle": 3.3, "side": "away from the extra half-plane (stretched)", "clean_site's_Voronoi_volume_percent_over_the_crystal's": 6.4, "clean_site's_neighbours": {"Sb": 4}, "electron's_potential_energy_at_the_clean_site_over_the_far_atoms'_eV": 0.1, "nearest_atoms": "4 Sb at 2.82–2.87 Å", "ang_off_its_site": 0.03, "host_atoms_that_moved_over_0.3_bonds": 0, "Lowdin_charge_e": 0.01, "moment_added_to_the_cell_muB": 0.0, "atoms": ["In 0.00 0.00 0.00", "Sb -2.64 -0.99 0.13", "Sb -0.71 2.71 -0.39", "Sb 1.57 -0.90 -2.18", "Sb 1.58 -0.91 2.21", "Ga 0.92 3.69 1.44", "Ga 0.35 0.03 4.35", "Ga -3.84 -0.05 -2.08", "Ga 0.35 0.03 -4.37", "Ga -2.45 -3.64 0.12", "Ga 1.45 -3.58 -2.10", "Ga 1.46 -3.58 2.22", "Ga -3.81 -0.02 2.35", "Ga 4.13 -0.01 -2.04", "Ga -3.18 3.47 0.17", "Ga -0.67 3.69 -2.91", "Ga 4.18 -0.05 2.27"]}, "in_the_perfect_crystal": {"nearest_atoms": "4 Sb at 2.79 Å", "ang_off_its_site": 0.0, "host_atoms_that_moved_over_0.3_bonds": 0, "Lowdin_charge_e": -0.02, "moment_added_to_the_cell_muB": 0.0, "relaxation_volume_from_the_cell's_pressure_ang3": 11.9, "atoms": ["In 0.00 0.00 0.00", "Sb 1.32 -0.93 -2.27", "Sb 1.32 -0.93 2.28", "Sb 0.00 2.79 0.00", "Sb -2.63 -0.93 0.00", "Ga 0.00 0.00 4.37", "Ga 0.00 0.00 -4.37", "Ga -1.26 3.58 2.19", "Ga 2.53 3.58 0.00", "Ga 3.79 0.00 2.19", "Ga -3.79 0.00 2.19", "Ga 3.79 0.00 -2.19", "Ga -3.79 0.00 -2.19", "Ga -2.53 -3.57 0.00", "Ga -1.26 3.58 -2.19", "Ga 1.27 -3.58 2.19", "Ga 1.27 -3.58 -2.19"]}}, "notes_on_the_results": {"doubts": ["Our DFT code warned of gap_may_close in HSE06 and the dielectric-dependent r²SCAN hybrid."]}, "run_times": ["r²SCAN relaxation of the host alone in the dipole's cell, with a search for lower electronic states, in our DFT code (576 atoms): 64 s on one H100.", "a search of a defect's sites and shapes, with the learned potential PET-MAD, 2 runs (576 atoms): 185 to 400 s each on 16 vCPUs (AMD EPYC).", "r²SCAN relaxation of the defect in the dipole's cell, with a search for lower electronic states, in our DFT code, 21 runs (576 atoms): 58 to 942 s each on one H100.", "relaxations with a learned potential, and not DFT, 7 runs (576 atoms): 2 to 9 s each on one shared H100.", "r²SCAN relaxation of the host after the guest has left, in the dipole's cell, with a search for lower electronic states, in our DFT code (576 atoms): 93 s on one H100.", "HSE06 single point of the defect in the dipole's cell, with a search for lower electronic states, in our DFT code, 2 runs (576 atoms): 142 to 144 s each on one H100.", "HSE06 single point of the host alone in the dipole's cell, with a search for lower electronic states, in our DFT code (576 atoms): 132 s on one H100.", "r²SCAN relaxation of carriers that the clean core traps, in the dipole's cell, with a search for lower electronic states, in our DFT code, 2 runs (576 atoms): 65 to 146 s each on one H100.", "HSE06 single point of carriers that the clean core traps, in the dipole's cell, with a search for lower electronic states, in our DFT code (576 atoms): 147 s on one H100.", "dielectric-dependent r²SCAN hybrid single point of the defect in the dipole's cell, with a search for lower electronic states, in our DFT code (576 atoms): 165 s on one H100.", "dielectric-dependent r²SCAN hybrid single point of the host alone in the dipole's cell, with a search for lower electronic states, in our DFT code (576 atoms): 180 s on one H100.", "r²SCAN relaxation of the host alone in the perfect supercell, with a search for lower electronic states, in our DFT code (576 atoms): 57 s on one H100.", "r²SCAN relaxation of the defect in the perfect supercell, with a search for lower electronic states, in our DFT code, 4 runs (576 atoms): 58 to 81 s each on one H100.", "HSE06 single point of the defect in the perfect supercell, with a search for lower electronic states, in our DFT code (576 atoms): 143 s on one H100.", "HSE06 single point of the host alone in the perfect supercell, with a search for lower electronic states, in our DFT code (576 atoms): 136 s on one H100.", "dielectric-dependent r²SCAN hybrid single point of the defect in the perfect supercell, with a search for lower electronic states, in our DFT code (576 atoms): 164 s on one H100.", "dielectric-dependent r²SCAN hybrid single point of the host alone in the perfect supercell, with a search for lower electronic states, in our DFT code (576 atoms): 161 s on one H100."]}